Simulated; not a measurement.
{"formula": "Mg9Si5", "space_group": "R32", "property": "band gap", "method": {"name": "HSE06, without phonons or spin–orbit coupling, but for the values that name the coupling", "program": "dft", "known_error": "In our tests on 27 semiconductors to which it gave under 1 eV, HSE06 missed the measured gap by 0.2 eV on average."}, "notes": ["HSE06's band edges were sought on its k-mesh, at points where the ground state's bands lie at or near their edges, and where its own levels pointed to a narrower gap. So a place that symmetry doesn't fix is usually taken from those bands, and is only rough.", "The change that spin–orbit coupling makes to the gap is from HSE06 made self-consistent with it.", "Coordinates of k are in the reciprocal axes of the conventional cell."], "caution": "The crystal's structure or ground state is in some doubt; see the notes after the results.", "values": {"band_gap_eV": 0.28, "gap_type": "indirect", "valence_top_at": "near k = (0, 0, 1)", "conduction_bottom_at": "near k = (0, 0.33, 0.88)", "least_direct_gap_eV": 0.52, "least_direct_gap_at": "near k = (0, 0.31, 0.99)", "band_gap_with_spin_orbit_eV": 0.28, "least_direct_gap_with_spin_orbit_eV": 0.51}, "structure": {"cell": {"a": 7.152, "c": 36.812}, "sites": [["Mg", "9d", 0.2566, 0, 0], ["Mg", "9e", 0.7477, 0, 0.5], ["Mg", "18f", 0.0153, 0.2694, 0.8892], ["Mg", "18f", 0.0155, 0.607, 0.0543], ["Si", "6c", 0, 0, 0.0557], ["Si", "6c", 0, 0, 0.1665], ["Si", "6c", 0, 0, 0.2335], ["Si", "6c", 0, 0, 0.3314], ["Si", "6c", 0, 0, 0.4423]], "relaxed_in": "r²SCAN", "starting_structure": "a calculated one from the Open Quantum Materials Database"}, "ground_state": {"method": "r²SCAN", "program": "dft", "energy_above_hull_meV_per_atom": 81, "band_gap_eV": 0.18, "magnetic_order": "none"}, "notes_on_the_results": {"notes": ["The remaining notes are on the crystal's structure and ground state.", "Another structure of this formula, one from the Materials Project in space group P6_3/m, lies 12 meV per atom below the crystal."]}, "run_times": {"this_property": ["HSE06 single point with band energies, 6 runs (28 atoms): from 71 s (16 k-points, bands at 6 k-points) to 2.5 min (32 k-points, bands at 11 k-points) on 16 vCPUs (AMD EPYC), summing to 11 min.", "r²SCAN+SOC single point with band energies (28 atoms, 25 k-points, with a search for the band edges over many further k-points): 29 s on 16 vCPUs (AMD EPYC).", "HSE06+SOC single point with band energies, 3 runs (28 atoms, 16 k-points): from 7.0 min (bands at 3 k-points) to 24 min (bands at 11 k-points) on 16 vCPUs, summing to 51 min.", "Together these used 17 vCPU-hours."]}}